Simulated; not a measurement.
{"formula": "Zn3BeSe4", "space_group": "P-43m", "property": "surface energy and band edges", "of": {"face": "(3 3 1)", "terminations": ["Se, with 3 Se at 0.16 Å beneath it as cut", "Zn3Be, with 3 Se at 0.28 Å beneath it as cut"]}, "method": {"name": "r²SCAN on a slab", "program": "dft"}, "notes": ["The cut breaks 6.7 Zn–Se (2.44 Å) and 2.2 Be–Se (2.27 Å) bonds per nm², for the two new faces together.", "The slab's two sides differ, so its energy and stress are their means, and any pair of numbers is in the order of the terminations.", "The slab is bare and stoichiometric. A learned potential (PET-OMat) chose its cut.", "The remaining notes are on the crystal's structure and ground state.", "The gap in r²SCAN is typically 20 to 30% too narrow, by our tests."], "caution": "Some of these results are doubtful; see the notes after them.", "structure": {"cell": {"a": 5.54}, "sites": [["Zn", "3c", 0, 0.5, 0.5], ["Be", "1a", 0, 0, 0], ["Se", "4e", 0.2367, 0.2367, 0.2367]], "relaxed_in": "r²SCAN", "starting_structure": "a calculated one, made by putting other elements into a structure from the Materials Project or the Crystallography Open Database and relaxing it with the learned potential PET-OMat", "slab": {"atoms": 104, "thickness_A": 16.5, "surface_cell": {"a": 7.84, "b": 17.52, "gamma": 77.1}}}, "values": {"mean_surface_energy_J_per_m2": null, "ionisation_energy_eV": null, "electron_affinity_eV": null}, "ground_state": {"method": "r²SCAN", "program": "dft", "energy_above_hull_meV_per_atom": 17, "magnetic_order": "none"}, "notes_on_the_results": {"notes": ["As cut, the slab has an electric field inside, from a polar cut or from charge that passes between its sides, and it wasn't relaxed. Another termination of this face needn't have one. Such a field tilts a slab's levels, and makes its energy depend on its thickness. So its figures are unreliable, and none is given as a value."], "on_the_method": {"known_error": "None applies, since it gives no value."}}, "run_times": {"this_property": ["The learned potential PET-OMat, first guess at the structure, which DFT may not use (8 atoms): 9 s on 4 vCPUs (Intel Xeon).", "The learned potential PET-OMat, screening and relaxations of candidate slabs, 4 runs (at most 128 atoms): from 42 s (1 face) to 3.9 min (9 faces) on 16 vCPUs (AMD EPYC), summing to 6.8 min.", "r²SCAN single point, 9 runs: from 18 s (40 atoms, 12 k-points, cell with vacuum) to 8.6 min (104 atoms, 28 k-points, cell with vacuum) on 16 vCPUs (AMD EPYC), summing to 28 min.", "r²SCAN single point, 5 runs: from 12 s (24 atoms, 9 k-points, cell with vacuum) to 2.9 min (8 atoms, 1,218 k-points) on 4 vCPUs (AMD EPYC), summing to 4.4 min.", "r²SCAN single point, 5 runs: from 6 s (8 atoms, 80 k-points) to 37 s (24 atoms, 16 k-points, cell with vacuum) on 4 vCPUs, summing to 95 s.", "r²SCAN relaxation in a fixed cell, 2 runs (24 atoms, 9 k-points, cell with vacuum, 4 steps): 17 to 36 s each on 4 vCPUs.", "r²SCAN relaxation in a fixed cell, 2 runs (9 k-points, cell with vacuum): 7 s (32 atoms, 2 steps) and 31 s (40 atoms, 4 steps) on 16 vCPUs (AMD EPYC).", "r²SCAN single point with band energies, 2 runs (cell with vacuum): 28 s (32 atoms, 16 k-points, bands at 20 k-points) and 54 s (40 atoms, 12 k-points, bands at 22 k-points) on 16 vCPUs (AMD EPYC).", "r²SCAN single point with band energies (8 atoms, 54 k-points, bands at 1 k-point): 7 s on 4 vCPUs (AMD EPYC).", "HSE06 single point (8 atoms, 54 k-points): 9 s on 16 vCPUs (AMD EPYC).", "HSE06 single point, 2 runs (24 atoms, cell with vacuum): 31 s (9 k-points) and 40 s (6 k-points) on 16 vCPUs (AMD EPYC).", "Together these used 11 vCPU-hours.", "These runs were for 5 cuts of its faces together."]}}